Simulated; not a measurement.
{"formula": "Ca2HfZrP4", "space_group": "P2/m", "property": "orbital make-up of the electronic states", "method": {"name": "r²SCAN, with Löwdin's projections of the states", "program": "our DFT code", "known_error": "In our tests on 61 crystals, our DFT code and VASP agreed within 0.05 eV on a centre and 1 point on a share nine times in ten, but another choice of orbitals often changes a share by 10 to 60% of itself, and typically moves a centre by 0.1 eV, or by 0.3 for an early metal's d and 0.7 for a metal's p."}, "notes": ["Our DFT code projects the states on free atoms' orbitals, made orthogonal by Löwdin's method, and our own script averages over energy, so counts and shares are approximate.", "A shell's centre is the mean energy of the middle 80% of its filled states, over all its element's atoms, and its marks are the means around their 10% and 90% points. Its count includes its share of the bonds, so a formally empty shell has one too.", "Energies are from the Fermi level, and states are counted down to −17 eV. A shell may have gaps between its marks, so its centre is a mean and needn't be a level. Weight in a distant band can pull a mark far out, and the centre too.", "Densities of states are of both spins, and are converged to about 5%, except beside narrow peaks and in dips. Those at the Fermi level are averaged over about 0.1 eV, so beside a steep edge they take in its tail.", "The rest of the states lies in shells that aren't named, such as most elements' outer s, or in no orbital, as between the atoms. Most metals' empty p shells aren't projected on, so their neighbours' counts and shares take in part of that weight.", "The empty d shell of Ca is projected on for the shares, and not for the counts.", "The d shell of Ca is wide enough to take in part of the neighbours' states, so its weight at the Fermi level can be too high.", "These states are calculated without spin–orbit coupling, which would split Hf 5d."], "structure": {"cell": {"a": 6.662, "b": 3.846, "c": 6.958, "beta": 108.61}, "sites": [["Ca", "1a", 0, 0, 0], ["Ca", "1e", 0.5, 0.5, 0], ["Hf", "1f", 0, 0.5, 0.5], ["Zr", "1g", 0.5, 0, 0.5], ["P", "2m", 0.2387, 0, 0.7226], ["P", "2n", 0.2567, 0.5, 0.2765]], "relaxed_in": "r²SCAN", "starting_structure": "a calculated one from the Alexandria database"}, "values": {"filled_shells": {"Hf 5d": {"electrons_per_atom": 2.8, "centre_eV": null, "lower_mark_eV": null, "upper_mark_eV": -1.6}, "Zr 4d": {"electrons_per_atom": 2.8, "centre_eV": null, "lower_mark_eV": null, "upper_mark_eV": -1.4}, "P 3p": {"electrons_per_atom": 4.3, "centre_eV": -2.48, "lower_mark_eV": -4.0, "upper_mark_eV": -1.0}}, "states_at_the_fermi_level_per_eV_per_atom": 0.11, "mean_states_per_eV_per_atom_in_ranges_from_the_fermi_level": {"−1.5 to 0 eV": 0.39, "−0.3 to 0 eV": 0.1, "0 to 0.3 eV": 0.1, "0 to 1.5 eV": 0.29}, "shares_at_the_fermi_level_percent": {"P 3p": 45, "Zr 4d": 20, "Ca 3d": 16, "Hf 5d": 15, "the rest": 4}, "states_at_the_fermi_level_per_eV_per_atom_of_its_element": {"Ca 3d": 0.071, "Hf 5d": 0.13, "Zr 4d": 0.17, "P 3p": 0.096}}, "ground_state": {"method": "r²SCAN", "program": "our DFT code", "energy_above_hull_meV_per_atom": 0, "magnetic_order": "none"}, "notes_on_the_results": {"notes": ["Part of Hf 5d lies far down, among the s bands, which pull its lower mark down to −9.2 eV, and can pull its centre too, which comes out at −3.38 eV, so neither is given as a value.", "Part of Zr 4d lies far down, among the s bands, which pull its lower mark down to −8.2 eV, and can pull its centre too, which comes out at −3.10 eV, so neither is given as a value.", "Within 1.5 eV of the Fermi level the density of states, per eV and atom and averaged over about 0.1 eV, is highest (0.79) at −1.25 eV. Within 1.5 eV of the Fermi level it is lowest (0.090) at +0.05 eV."]}, "run_times": {"this_property": ["Our DFT code, r²SCAN single point with density of states, 2 runs (8 atoms, 324 k-points, 1,870-point k-mesh for the density of states): 28 to 32 s each on 16 vCPUs (AMD EPYC).", "Of these, the runs added for the analysis of the shells (methods run: r²SCAN) used 7.5 vCPU-minutes.", "Of these, the runs added for the analysis of the Fermi level (methods run: r²SCAN) used 8.5 vCPU-minutes.", "A calculation may also rest on runs that weren't added for it."]}}